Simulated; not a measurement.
{"formula": "ZnAl2O4", "space_group": "Fd-3m", "property": "relaxed structure and ground state", "method": {"name": "revPBE", "program": "dft", "in_general": "The crystal is relaxed with density functional theory in a plane-wave PAW code, using revPBE, a GGA functional, with spin. DFT starts from a learned potential's guess (PET-MAD or PET-OMat) where that lies near the starting structure, and from the starting structure too where the guess goes far. A few collinear magnetic orders are tried wherever a moment survives, and the relaxation keeps the starting symmetry unless such an order lowers it. All this is at 0 K, for perfectly ordered crystals, without zero-point energy, spin–orbit coupling, a Hubbard U or long-range dispersion forces."}, "values": {"volume_Å3_per_atom": 9.93, "density_g_per_cm3": 4.38, "formation_energy_eV_per_atom": -2.439, "band_gap_eV": 3.8, "least_direct_gap_eV": 3.8, "magnetic_order": "none"}, "structure": {"origin_choice": 2, "cell": {"a": 8.224}, "sites": [["Zn", "8a", 0.125, 0.125, 0.125], ["Al", "16d", 0.5, 0.5, 0.5], ["O", "32e", 0.2644, 0.2644, 0.2644]], "relaxed_in": "revPBE", "starting_structure": "a measured one from the Crystallography Open Database", "before_relaxation": {"space_group": "Fd-3m", "origin_choice": 2, "cell": {"a": 8.085}, "sites": [["Zn", "8a", 0.125, 0.125, 0.125], ["Al", "16d", 0.5, 0.5, 0.5], ["O", "32e", 0.2644, 0.2644, 0.2644]]}}, "measured": ["Measured at an unlisted temperature: a = 8.085 Å (Popovic et al., American Mineralogist, 2009; COD 9013642). The relaxed volume is 5.2% larger. In the measured cell, the relaxed fractional coordinates put every atom within 0.01 Å of its measured place."], "notes_on_the_results": {"notes": ["Relaxed ZnAl₂O₄: space group Fd-3m, 14 atoms in the primitive cell, 9.93 Å³ per atom, 4.38 g/cm³", "Neighbours: Zn has 4 O at 1.99 Å [ZnO₄ tetrahedron]. Al has 6 O at 1.94 Å [AlO₆ octahedron, angles 83 to 97°]. O has 3 Al at 1.94 Å and 1 Zn at 1.99 Å. The shortest Al–Al distance is 2.91 Å, Zn–Al 3.41 Å and Zn–Zn 3.56 Å.", "Formation energy: −2.439 eV per atom, from hcp Zn (space group P6_3/mmc), fcc Al (space group Fm-3m) and O₂ molecules.", "Magnetism: no moments survive from a start with parallel spins.", "Band gap (revPBE): 3.80 eV, direct, at Γ."]}, "run_times": {"this_calculation": ["revPBE single point, 2 runs (14 atoms): 2 s (7×7×7 k-mesh) and 3 s (4×4×4 k-mesh, spin-polarised) on 4 vCPUs (Intel Xeon).", "revPBE relaxation (14 atoms, 4×4×4 k-mesh, 7 steps): 7 s on 4 vCPUs (Intel Xeon).", "revPBE single point with band energies, 3 runs (14 atoms, 4×4×4 k-mesh): from 2 s (bands at 9 k-points) to 3 s (bands at 32 k-points) on 4 vCPUs, summing to 7 s.", "Together these used 76 vCPU-seconds."]}}